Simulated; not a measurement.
{"material": "Zn0.67Mg0.33O with Y on 4.17% of the cation sites and compensating vacancies on 2.08% of the cation sites, stress-free", "series": ["Zn0.67Mg0.33O with 2 X on cation sites and 1 cation vacancy, in a cell of 48 formula units, stress-free: the element X changes", "Zn0.67Mg0.33O with 2n Y on cation sites and n cation vacancies, in a cell of 48 formula units, stress-free: the number n changes"], "method": "Plane-wave PAW DFT in our DFT code, with static nuclei, in a neutral periodic cell of 48 formula units, Zn29Mg16Y2O48. Structures were searched with the learned potential PET-MAD, which also proposed the steps, and relaxed on r²SCAN+rVV10's forces at the k-point (¼, ¼, ¼). Values in r²SCAN, PBEsol and LDA are each relaxed again in that functional, on its own lattice, and HSE06's are single points on the r²SCAN+rVV10 structures. Energies, gaps and charges are taken on four k-points that include Γ, after a search for lower electronic states, which also tries spin in the main method, and in the others if the gap is narrow. A gap is between the last filled and the first empty level there, a defect's included. The smooth cutoff is centred at 570 eV, or 510 eV in HSE06. The cell's size and c/a are free, and it keeps its hexagonal shape. The cations are in one fixed quasi-random arrangement. Coordinations are Hoppe's effective ones, with their weighted bond lengths. The dopants' and vacancies' sites aren't searched again in the reversed state, so it can differ in energy. Uniform reversal is a climbing elastic band on which the columns of atoms along c are held in step. The atoms are otherwise free. A barrier is its top over the starting state. That top wasn't tested for a second unstable direction, so a lower way may lie beside it. The polarisation is half the charge that a reversal moves along c, by Berry phases. Those phases, and the images' and the reversed state's energies, are at (¼, ¼, ¼). The steepest slope is the field along c at which the band's own path would run downhill throughout. Nothing is relaxed in a field, so it only estimates the intrinsic coercive field. Real films switch by nuclei and moving walls, at lower fields. The free path holds no atoms, and its barrier depends on the cell's size. It was searched with PET-MAD, on which its way between the saddles rests. The other methods have only the saddle that is highest in the main one.", "known_errors": ["The checks against measurements give mean differences, for r²SCAN+rVV10 unless another method is named. Our marks were set beforehand. A value's is in brackets, and changes between compositions or stresses have to be within 50% of their size, with 80% going the right way.", "The polarisation, against the remanent one of AlScN, AlBN, AlYN, AlGdN, GaScN and ZnMgO films: 7% off on 15 values (mark 10%); the changes are 37% off; 6 of 6 go the right way. This met our marks.", "The steepest slope of a uniform reversal's energy against its polarisation, in stress-free cells, against alloy films' coercive fields: 4.0 times as large on 9 values (mark 50%). This missed our marks. In clamped AlScN it's 6 times. Films switch by nuclei and moving walls.", "That slope's relative changes, against those of coercive fields: the changes are 39% off; 12 of 14 go the right way. This met our marks.", "Barriers have no measured values. Other dopants weren't checked, nor the effects of vacancies.", "VASP's r²SCAN+rVV10 differs by 1% on 6 barriers (of 228 meV per formula unit on average).", "In undoped crystals, on 24 barriers (of 409 meV per formula unit on average), the differences from the RPA are 3% for r²SCAN+rVV10, 4% for r²SCAN, 8% for PBEsol, 4% for LDA and 2% for HSE06.", "The free path is searched twice, the second time harder, and the lower sound one is kept. ", "Our DFT code warns that the Berry phases' mesh is coarse, but 2×2×4 k-points changed 7 polarisations by 0.2% at most.", "Another quasi-random arrangement of the dopants changed 12 uniform barriers by 4% on average, and 19 meV per formula unit at most."], "starting_state": {"r²SCAN+rVV10": {"a_A": 3.284, "c_A": 5.08, "c_over_a": 1.547, "mean_u": 0.3967, "least_and_most_buckling_of_a_column_A": [0.05, 0.57], "volume_per_cation_site_A3": 23.73, "by_element": {"Zn": {"coordination": 4.0, "bond_A": 1.971, "bader_charge_e": 1.28}, "Mg": {"coordination": 4.0, "bond_A": 1.969, "bader_charge_e": 1.74}, "Y": {"coordination": 4.3, "bond_A": 2.172, "bader_charge_e": 2.17}, "O": {"coordination": 3.9, "bond_A": 1.976, "bader_charge_e": -1.44}}}, "gap_eV": {"r²SCAN+rVV10": 1.94, "HSE06": 3.13}}, "uniform_reversal": {"by the layered hexagonal structure": {"motion": "Each buckled layer flattens, and buckles the other way.", "barrier_meV_per_formula_unit": {"r²SCAN+rVV10": 28.8, "r²SCAN": 36.2, "PBEsol": 36.0, "LDA": 32.6, "HSE06": 43.8}, "polarisation_uC_per_cm2": {"r²SCAN+rVV10": 72.3, "r²SCAN": 72.5, "PBEsol": 72.8, "LDA": 74.5}, "steepest_slope_as_a_field_there_and_back_MV_per_cm": {"r²SCAN+rVV10": [8.0, 7.2], "r²SCAN": [9.6, 8.8], "PBEsol": [9.1, 8.1], "LDA": [8.8, 7.6]}, "reversed_state's_energy_meV_per_formula_unit": {"r²SCAN+rVV10": 0.8, "r²SCAN": 0.8, "PBEsol": 0.8, "LDA": 0.7}, "r²SCAN+rVV10": {"anions'_mean_travel_against_the_cations_A": 1.065, "effective_charge_of_an_anion_over_that_travel_e": -2.01, "images": {"charge_switched_uC_per_cm2": [0.0, 5.5, 12.3, 20.8, 30.3, 40.3, 71.3, 103.3, 113.6, 123.6, 132.3, 139.1, 144.5], "energy_meV_per_formula_unit": [0.0, 3.3, 11.2, 20.4, 26.7, 28.9, 19.7, 26.8, 24.9, 19.3, 11.2, 4.0, 0.8], "largest_force_left_eV_per_A": 0.03}}, "top": {"r²SCAN+rVV10": {"a_A": 3.412, "c_A": 4.557, "c_over_a": 1.336, "mean_u": 0.4582, "least_and_most_buckling_of_a_column_A": [0.02, 0.21], "volume_per_cation_site_A3": 22.97, "by_element": {"Zn": {"coordination": 4.1, "bond_A": 1.997, "bader_charge_e": 1.29}, "Mg": {"coordination": 4.4, "bond_A": 2.005, "bader_charge_e": 1.74}, "Y": {"coordination": 4.6, "bond_A": 2.174, "bader_charge_e": 2.17}, "O": {"coordination": 4.1, "bond_A": 2.005, "bader_charge_e": -1.45}}}, "gap_eV": {"r²SCAN+rVV10": 2.09, "HSE06": 3.33}}}}, "lowest_free_path_found": {"search": "PET-MAD relaxed 10 paths, towards 1 reversed state. The one that was kept, by its r²SCAN+rVV10 top, began as the route by the layered hexagonal structure, taken as a moving front. It has 2 high summits in PET-MAD, of which r²SCAN+rVV10 refined 1.", "barrier_meV_per_formula_unit": {"r²SCAN+rVV10": 25.3, "r²SCAN": 32.5, "PBEsol": 32.2, "LDA": 28.7, "HSE06": 39.9}, "r²SCAN+rVV10": {"barrier_eV_per_cell": 1.21, "barrier_over_the_lowest_uniform_one": 0.88, "columns_at_the_top": {"under a fifth of the way": 0, "on their way": 24, "over four fifths of the way": 0}}, "top": {"r²SCAN+rVV10": {"a_A": 3.409, "c_A": 4.567, "c_over_a": 1.34, "mean_u": 0.4621, "least_and_most_buckling_of_a_column_A": [-0.16, 0.23], "volume_per_cation_site_A3": 22.98, "by_element": {"Zn": {"coordination": 4.0, "bond_A": 1.993, "bader_charge_e": 1.29}, "Mg": {"coordination": 4.4, "bond_A": 2.008, "bader_charge_e": 1.74}, "Y": {"coordination": 4.8, "bond_A": 2.186, "bader_charge_e": 2.17}, "O": {"coordination": 4.1, "bond_A": 2.004, "bader_charge_e": -1.45}}}, "gap_eV": {"r²SCAN+rVV10": 2.09, "HSE06": 3.34}}}, "changes": {"from": "ZnO with Mg on 33.3% of the cation sites, stress-free", "the barrier to uniform reversal by the layered hexagonal structure, in meV per formula unit": {"r²SCAN+rVV10": -22.4, "r²SCAN": -23.6, "PBEsol": -23.3, "LDA": -23.8, "HSE06": -26.2, "methods_agree_on_the_sign": "yes"}, "the barrier on the lowest free path found, in meV per formula unit": {"r²SCAN+rVV10": -25.8, "r²SCAN": -27.3, "PBEsol": -27.1, "LDA": -27.6, "HSE06": -30.1, "methods_agree_on_the_sign": "yes", "note": "The two paths differ in kind, as only one has its rows in step at its top."}, "the polarisation that reverses by the layered hexagonal structure, in μC/cm²": {"r²SCAN+rVV10": -10.2, "r²SCAN": -9.7, "PBEsol": -9.8, "LDA": -10.4, "methods_agree_on_the_sign": "yes"}}, "r²SCAN+rVV10_structure_at_the_top_by_the_layered_hexagonal_structure": {"cell_A": [[10.235, 0.0, 0.0], [0.0, 11.818, 0.0], [0.0, 0.0, 9.114]], "fractional_positions": {"Zn": "0.9991 0.9985 0.9899; 0.1719 0.2478 0.9804; 0.0030 0.1624 0.2302; 0.0013 0.9958 0.4807; 0.1619 0.2506 0.4870; 0.0029 0.1607 0.7368; 0.1753 0.4176 0.7246; 0.1694 0.9183 0.2349; 0.0048 0.6714 0.7403; 0.1699 0.9232 0.7416; 0.3349 0.1713 0.2447; 0.4990 0.4159 0.2397; 0.5016 0.2517 0.4909; 0.3363 0.4978 0.9934; 0.4964 0.7522 0.9876; 0.5024 0.9170 0.2355; 0.5004 0.7494 0.4837; 0.4951 0.9148 0.7368; 0.8324 0.2463 0.9885; 0.6599 0.1642 0.2273; 0.6622 0.9986 0.4932; 0.8298 0.2350 0.4684; 0.6643 0.1655 0.7378; 0.6667 0.4956 0.9887; 0.8270 0.9184 0.2378; 0.6607 0.5049 0.4694; 0.8244 0.7535 0.5038; 0.6600 0.6682 0.7474; 0.8348 0.9208 0.7358", "Mg": "0.1638 0.4089 0.2448; 0.0070 0.4957 0.9727; 0.1695 0.7537 0.9767; 0.1708 0.7582 0.5045; 0.3343 0.0045 0.9912; 0.4978 0.2532 0.9748; 0.3353 0.0006 0.4805; 0.3329 0.1678 0.7257; 0.4983 0.4212 0.7264; 0.3364 0.6687 0.2367; 0.3290 0.5007 0.4781; 0.3365 0.6637 0.7386; 0.6658 0.0000 0.9765; 0.8330 0.4086 0.2397; 0.8324 0.7537 0.9731; 0.6617 0.6689 0.2216", "Y": "0.9967 0.6603 0.2478; 0.8457 0.4180 0.6970", "O": "0.9977 0.9947 0.2177; 0.1683 0.2439 0.2085; 0.0010 0.1616 0.4577; 0.1747 0.4089 0.4601; 0.0023 0.9966 0.7087; 0.1630 0.2494 0.7157; 0.0000 0.1651 0.9646; 0.1766 0.4131 0.9645; 0.9978 0.4842 0.1937; 0.1750 0.7530 0.2063; 0.9982 0.6932 0.4776; 0.1703 0.9189 0.4615; 0.0175 0.5088 0.7479; 0.1734 0.7549 0.7287; 0.0012 0.6696 0.9722; 0.1689 0.9214 0.9694; 0.3363 0.0046 0.2188; 0.4972 0.2528 0.2011; 0.3356 0.1675 0.4759; 0.4981 0.4162 0.4691; 0.3345 0.0007 0.7074; 0.5023 0.2531 0.7201; 0.3360 0.1656 0.9490; 0.5010 0.4198 0.9516; 0.3324 0.5014 0.2254; 0.4975 0.7524 0.2138; 0.3306 0.6704 0.4645; 0.5004 0.9155 0.4637; 0.3358 0.5030 0.7010; 0.4995 0.7499 0.7126; 0.3342 0.6642 0.9647; 0.4966 0.9169 0.9635; 0.6646 0.9997 0.2006; 0.8318 0.2426 0.2141; 0.6582 0.1609 0.4566; 0.8140 0.4033 0.4585; 0.6634 0.9985 0.7239; 0.8344 0.2341 0.7017; 0.6649 0.1676 0.9635; 0.8314 0.4121 0.9551; 0.6674 0.4988 0.2145; 0.8234 0.7558 0.1988; 0.6677 0.6700 0.4486; 0.8277 0.9183 0.4686; 0.6616 0.5086 0.7033; 0.8295 0.7495 0.7332; 0.6639 0.6650 0.9752; 0.8341 0.9201 0.9597"}}, "run_times": ["one route's r²SCAN+rVV10 relaxations and elastic bands in our DFT code, with starts and steps from PET-MAD (95 atoms): 516 s on 8 vCPUs (Intel Xeon).", "a search for paths with PET-MAD, and its r²SCAN+rVV10 saddles in our DFT code, 2 runs (95 atoms): 4,360 to 4,635 s each on 16 vCPUs (Intel Xeon).", "r²SCAN+rVV10 single points in our DFT code, with a search for lower electronic states and Bader charges (95 atoms): 749 s on 8 vCPUs (Intel Xeon).", "the phases, bands and saddle relaxed again in r²SCAN, in our DFT code, with steps from PET-MAD (95 atoms): 892 s on 8 vCPUs (Intel Xeon).", "r²SCAN single points in our DFT code, with a search for lower electronic states (95 atoms): 629 s on 8 vCPUs (Intel Xeon).", "the phases, bands and saddle relaxed again in PBEsol, in our DFT code, with steps from PET-MAD (95 atoms): 368 s on 8 vCPUs (AMD EPYC).", "PBEsol single points in our DFT code, with a search for lower electronic states (95 atoms): 158 s on 8 vCPUs (Intel Xeon).", "the phases, bands and saddle relaxed again in LDA, in our DFT code, with steps from PET-MAD (95 atoms): 670 s on 8 vCPUs (Intel Xeon).", "LDA single points in our DFT code, with a search for lower electronic states (95 atoms): 162 s on 8 vCPUs (Intel Xeon).", "HSE06 single points in our DFT code, with a search for lower electronic states (95 atoms): 43 s on one H100.", "r²SCAN+rVV10 single points in our DFT code, with a search for lower electronic states and Berry phases (95 atoms): 742 s on 8 vCPUs (Intel Xeon).", "r²SCAN single points in our DFT code, with a search for lower electronic states and Berry phases (95 atoms): 2,202 s on 8 vCPUs (Intel Xeon).", "PBEsol single points in our DFT code, with a search for lower electronic states and Berry phases (95 atoms): 198 s on 8 vCPUs (Intel Xeon).", "LDA single points in our DFT code, with a search for lower electronic states and Berry phases (95 atoms): 248 s on 8 vCPUs (Intel Xeon)."]}